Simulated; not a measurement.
{"formula": "CuCdAlS3", "space_group": "Cm", "property": "electric field gradients and quadrupole couplings", "method": {"name": "r²SCAN", "program": "dft", "known_error": "In our tests on 74 crystals, 83 quadrupole couplings of various elements lay typically 10% from the measured ones, and within 25% four times in five, though small ones can be far off."}, "notes": ["The gradients are for atoms at rest. Vzz is the tensor's principal value of largest size. A coupling is the size of eQVzz/h, for the isotope's tabulated quadrupole moment Q (Stone, IAEA, INDC(NDS)-0833, 2021). A site's number counts its element's sites in the structure's order.", "The remaining notes are on the crystal's structure and ground state.", "r²SCAN puts Cu's and Ag's filled d levels too high, so such a compound's gap is typically 0.6 to 1.1 eV too narrow, and can close."], "caution": "Some of these results are doubtful; see the notes after them.", "values": {"sites": {"Cu": {"Vzz_1e21_V_per_m2": 2.25, "asymmetry": 0.54, "Vzz_axis": "at 88° to its shortest bond (to S)", "isotope": "63Cu", "quadrupole_coupling_size_MHz": 12.0, "highest_NQR_line_MHz": 6.28}, "Cd": {"Vzz_1e21_V_per_m2": -4.79, "asymmetry": 0.15}, "Al": {"Vzz_1e21_V_per_m2": -1.75, "asymmetry": 0.12, "isotope": "27Al", "quadrupole_coupling_size_MHz": 6.19, "highest_NQR_line_MHz": 1.85}, "S1": {"Vzz_1e21_V_per_m2": -4.19, "asymmetry": 0.97, "isotope": "33S", "quadrupole_coupling_size_MHz": 7.02, "highest_NQR_line_MHz": 4.03}, "S2": {"Vzz_1e21_V_per_m2": -3.69, "asymmetry": 0.63, "isotope": "33S", "quadrupole_coupling_size_MHz": 6.2, "highest_NQR_line_MHz": 3.3}, "S3": {"Vzz_1e21_V_per_m2": 3.0, "asymmetry": 0.39, "isotope": "33S", "quadrupole_coupling_size_MHz": 5.04, "highest_NQR_line_MHz": 2.58}}}, "structure": {"cell": {"a": 12.813, "b": 3.835, "c": 5.529, "beta": 115.35}, "sites": [["Cu", "2a", 0, 0, 0], ["Cd", "2a", 0.3313, 0, 0.3164], ["Al", "2a", 0.6576, 0, 0.6324], ["S", "2a", 0.15, 0, 0.8636], ["S", "2a", 0.5086, 0, 0.2318], ["S", "2a", 0.8285, 0, 0.6115]], "relaxed_in": "r²SCAN", "starting_structure": "a calculated one, made by putting other elements into a structure from the Materials Project or the Crystallography Open Database and relaxing it with the learned potential PET-OMat"}, "ground_state": {"method": "r²SCAN", "program": "dft", "energy_above_hull_meV_per_atom": 28, "magnetic_order": "none"}, "notes_on_the_results": {"notes": ["By Löwdin's projections, Cu's d orbitals hold 9.83 electrons, and dxy + dx²−y² − (dxz + dyz)/2 − dz² is 0.00, with z along the axis of Vzz. These counts move charge from anions to cations, so they compare only between sites with like neighbours, and to about 0.03 electron. A positive imbalance makes Vzz more positive, but uneven p orbitals, which aren't counted, often outweigh it.", "Where the asymmetry is near 1, Vzz's sign and axis say little."]}, "run_times": {"this_property": ["r²SCAN single point with electric field gradients (6 atoms, 320 k-points): 21 s on 4 vCPUs (AMD EPYC).", "r²SCAN single point (6 atoms, 320 k-points): 34 s on 4 vCPUs (Intel Xeon).", "Together these used 3.7 vCPU-minutes."]}}